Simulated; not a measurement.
{"formula": "BaIrSb2", "space_group": "Cmcm", "property": "Mössbauer parameters", "of": {"nucleus": "121Sb"}, "method": {"name": "r²SCAN+rVV10", "program": "dft", "known_error": "In our tests its isomer shifts missed 16 measured ones by 0.5 mm/s on average, and its quadrupole couplings missed 83 measured ones of various elements, three of them Sb's, by 10% in the median."}, "notes": ["The parameters are for atoms at rest. Velocities are for the γ ray of 37.13 keV. The coupling is eQVzz, for the ground level's tabulated quadrupole moment Q of −543 mb (Stone, IAEA, INDC(NDS)-0833, 2021). A site's number counts its element's sites in the structure's order.", "The isomer shift is against InSb, from the density at the nucleus by a straight line that is fitted to the measured shifts of 16 sites. In our tests that line put InSb itself at +0.47 mm/s, and not at zero. How well it ranks similar crystals hasn't been tested.", "Spin–orbit coupling is left out, which can move the gradients at and beside Ir and Sb. In our tests it moved some heavy elements' by next to nothing, and Bi's in Bi₂Se₃ by over half.", "Where the asymmetry is near 1, the signs and Vzz's axis say little."], "structure": {"cell": {"a": 4.841, "b": 18.504, "c": 4.83}, "sites": [["Ba", "4c", 0, 0.1071, 0.25], ["Ir", "4c", 0, 0.3112, 0.25], ["Sb", "4c", 0, 0.4516, 0.25], ["Sb", "4c", 0, 0.7503, 0.25]], "relaxed_in": "r²SCAN+rVV10", "starting_structure": "a calculated one from the Open Quantum Materials Database"}, "values": {"sites": {"Sb1": {"isomer_shift_mm_per_s": -0.58, "quadrupole_coupling_mm_per_s": -11.66, "Vzz_1e21_V_per_m2": 26.6, "asymmetry": 0.96, "Vzz_axis": "along c"}, "Sb2": {"isomer_shift_mm_per_s": 1.52, "quadrupole_coupling_mm_per_s": 5.71, "Vzz_1e21_V_per_m2": -13.0, "asymmetry": 0.11, "Vzz_axis": "along b"}}, "mean_isomer_shift_mm_per_s": 0.47}, "ground_state": {"method": "r²SCAN+rVV10", "program": "dft", "energy_above_hull_meV_per_atom": 0, "magnetic_order": "none"}, "notes_on_the_results": {"notes": ["By Löwdin's projections, Sb1's valence shell holds 1.61 s and 3.42 p electrons, of which the p orbital along the axis of Vzz holds 0.97 electrons, and the two across it 1.22 each on average; Sb2's valence shell holds 1.54 s and 3.31 p electrons, of which the p orbital along the axis of Vzz holds 1.22 electrons, and the two across it 1.04 each on average. These counts move charge from anions to cations, so they compare only between sites with like neighbours, and to about 0.03 electron. In our tests such counts followed large changes of a gradient, but not always those of about 10%. In a few test crystals an s electron was worth about −19 mm/s of shift, and a p electron +1."]}, "run_times": {"this_property": ["r²SCAN+rVV10 single point with electric field gradients, 2 runs (8 atoms): 16 s (896 k-points) and 23 s (1,728 k-points) on 16 vCPUs (AMD EPYC).", "r²SCAN+rVV10 single point (8 atoms, 400 k-points): 34 s on 4 vCPUs (AMD EPYC).", "Together these used 13 vCPU-minutes."]}}